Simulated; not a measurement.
{"material": "amorphous SiO₂/largely crystalline HfO₂ with an oxide layer of 50% Ho and 50% W", "family": "dipole layers between amorphous silica and largely crystalline hafnia", "design": {"dopant": "W", "codopant": "Ho", "share": 50}, "added_cations_1e14_per_cm2": {"Ho": 3.63, "W": 3.63}, "method": "Learned potentials made this structure. NEP89 quenched the two films, and PET-MAD relaxed them, and then, with every mass set to 25 u, melted the middle of the stack at 5000 K, held it at 3200 K for 4.5 ps, cooled it to 1400 K in 9 ps and then to 100 K, and relaxed it. r²SCAN in our DFT code at 500 eV (PAW, Γ point, dipole correction) then relaxed it for up to 12 steps, towards 0.12 eV/Å. Atoms tagged 0 stayed where the potentials put them, and those tagged 2 moved as one body. The undoped stacks' and crystalline oxides' values were calculated beforehand in our DFT code, with the same PAW files. A threshold shift is the vacuum step of a blank, which is the same stack with a layer of HfO₂, less this stack's. The learned potential is poor for open 4f shells, so it melted Y in place of Ho, and only the DFT relaxation tells the two apart. There Ho is trivalent, with its 4f electrons held in the core, so their levels are left out of the gap.", "check_against_measurements": "This method missed its check: for six elements, differences between mean shifts were 0.32 V off, where 0.25 was allowed and predicting no change gives 0.44. That supports a large change's direction, and not its size. The other quantities are unchecked. No measured shift was compared for Ho. No measured shift was compared for W.", "limits": "There is no silicon channel, gate metal or fixed charge, and the layer was put at the interface by hand. The potentials have no explicit long-range electrostatics. PET-MAD's energies favour large dipoles more than r²SCAN's do, so it probably exaggerates differences between layers. The slab's free faces can set its gap. The melt's height is fixed by an assumed volume for each oxide, which the added thickness mostly repeats.", "note": "This is one small glass. Its step scatters from glass to glass by 0.6 to 1.2 V, depending on the layer, so only the mean of many is a prediction. A state's shares are as our DFT code divides it among the atoms, and another division would give other shares.", "caution": "Some of these results are doubtful; see the notes after them.", "zero_of_the_shifts": "The blank only adds HfO₂ to HfO₂, which should shift nothing, yet its vacuum step lies 0.26 ± 0.05 V from that of the stack with no layer, for an unknown cause. So the zero of these shifts is unsure by about that much, and those from the blank were mostly more negative than the measured ones. This layer's mean shift is negative from the blank and positive from the stack with no layer, so the calculation doesn't show which way it moves a threshold.", "threshold_shift_of_all_cells_V": {"mean": -0.226, "standard_error": 0.082, "cells": 126, "mean_from_the_stack_with_no_layer": 0.037}, "r2SCAN": {"vacuum_step_hafnia_less_silica_eV": -3.166, "slab_gap_eV": 1.644, "highest_filled_state_shares": {"O": 0.96, "Si": 0.03, "Hf": 0.0, "Ho": 0.02, "W": 0.0}, "lowest_empty_state_shares": {"O": 0.38, "Si": 0.0, "Hf": 0.07, "Ho": 0.01, "W": 0.54}, "threshold_shift_V": 1.796, "largest_force_left_eV_per_angstrom": 0.106, "dopants": {"Ho": {"effective_coordination_number": 5.07, "oxygen_bond_angstrom": 2.204, "share_of_its_oxygens_on_Si": 0.27, "share_of_its_oxygens_on_Hf": 0.55}, "W": {"effective_coordination_number": 4.16, "oxygen_bond_angstrom": 1.8, "share_of_its_oxygens_on_Si": 0.06, "share_of_its_oxygens_on_Hf": 0.67}}, "Si_O_Si_bridges": 45, "oxygens_on_one_Si": 6, "O_O_bonds": 0}, "structure_from_the_learned_potentials": {"cell_angstrom": [10.5, 10.5, 30.0], "elements": "O O Si O O O O Si Si O O Si O O O Si O O Si Si Si O O Si O O O Si O O Si Si O O O O O Si Si O O O Si Si O O Si O O Si O O O O O O O O O Si O Si Si O O O O Si Si O O Si Hf O O O Hf Hf O O O Hf O Hf O Hf Hf O O Hf Hf O O O O Hf O O O O Hf Hf O Hf Hf O O O O O O O O O Hf Hf Hf Hf O O O O O Hf O O Hf O O O O Hf O O O Hf Hf O O O Hf O O O O Ho W O O O W O O O O Ho O O O O Ho O O W W O O O Ho O", "tags": "10001011101011000110110111110011001110110101000100010101111001010000100011221212111121222222212221121212211211221112122212211111111212221122122111111111111111111111111111", "positions_angstrom": [[9.832, 3.24, 9.839], [0.514, 7.755, 8.066], [7.578, 5.099, 6.104], [5.448, 2.96, 7.458], [7.652, 2.039, 12.475], [6.96, 9.418, 5.887], [8.22, 5.764, 20.737], [9.563, 4.657, 10.665], [2.534, 0.628, 9.378], [1.35, 4.02, 5.52], [4.027, 9.947, 12.876], [0.034, 3.964, 6.504], [1.308, 1.642, 9.125], [5.336, 8.19, 11.461], [3.249, 5.728, 5.75], [6.077, 6.374, 8.358], [7.47, 6.648, 5.53], [9.689, 5.964, 9.67], [10.324, 1.725, 9.741], [3.808, 7.034, 6.514], [7.06, 3.11, 11.405], [8.017, 4.384, 11.194], [5.039, 7.69, 5.685], [0.194, 0.803, 12.721], [2.867, 3.551, 12.059], [9.263, 0.19, 13.233], [6.802, 2.302, 10.009], [5.645, 6.619, 11.494], [6.71, 7.757, 7.791], [0.316, 5.029, 7.696], [6.708, 0.683, 9.817], [5.369, 9.7, 12.0], [4.504, 6.445, 7.888], [2.979, 3.756, 7.591], [10.41, 0.989, 11.16], [5.414, 0.132, 10.656], [0.084, 4.863, 11.867], [4.164, 3.02, 8.415], [2.057, 3.106, 13.421], [10.4, 9.938, 17.544], [4.05, 3.232, 5.267], [1.814, 6.093, 9.672], [5.555, 2.891, 5.852], [2.563, 9.731, 12.146], [9.461, 0.794, 8.698], [3.743, 1.508, 8.824], [9.966, 0.881, 7.168], [7.924, 0.065, 10.753], [0.534, 10.145, 6.856], [2.902, 4.169, 6.0], [2.411, 9.718, 8.595], [6.162, 6.239, 9.981], [6.595, 4.036, 5.34], [5.613, 3.555, 12.024], [0.008, 2.388, 6.892], [6.669, 10.042, 12.942], [0.335, 7.441, 13.528], [4.197, 5.731, 11.644], [2.63, 0.326, 10.945], [0.559, 6.25, 8.706], [9.084, 4.483, 5.938], [7.906, 0.436, 12.36], [1.488, 8.949, 7.51], [4.316, 3.842, 9.794], [8.576, 0.774, 6.358], [6.12, 1.372, 5.677], [6.996, 5.216, 7.639], [7.029, 0.372, 6.613], [4.249, 4.102, 11.367], [2.605, 8.134, 6.624], [6.599, 0.377, 8.237], [6.583, 7.89, 6.166], [1.503, 9.06, 18.155], [5.458, 10.33, 19.269], [6.525, 5.516, 24.725], [1.606, 0.268, 22.919], [4.417, 3.898, 20.567], [2.717, 9.015, 23.201], [0.742, 7.295, 18.836], [9.383, 3.767, 22.72], [7.613, 5.296, 17.178], [4.172, 5.497, 17.311], [9.434, 2.904, 16.674], [1.718, 2.256, 19.178], [4.083, 2.018, 24.689], [8.62, 9.151, 17.586], [0.131, 0.265, 24.306], [4.136, 0.269, 22.725], [9.332, 2.018, 24.68], [2.72, 2.018, 23.21], [7.967, 5.516, 23.197], [9.33, 5.521, 24.676], [6.527, 9.011, 24.725], [8.258, 0.162, 18.976], [1.274, 2.016, 24.733], [5.382, 0.262, 24.31], [4.134, 3.765, 22.726], [2.48, 0.327, 19.05], [1.783, 4.365, 14.344], [6.853, 3.764, 22.918], [4.3, 7.124, 20.707], [5.38, 7.263, 24.303], [2.843, 2.063, 21.019], [5.381, 3.764, 24.311], [7.969, 2.015, 23.202], [1.155, 7.865, 16.284], [3.348, 8.971, 21.008], [1.604, 3.766, 22.919], [5.606, 5.53, 20.836], [8.476, 7.528, 18.723], [9.381, 7.265, 22.714], [6.853, 0.264, 22.915], [5.915, 7.802, 19.634], [3.05, 2.039, 14.257], [6.94, 1.673, 19.35], [0.128, 3.766, 24.308], [9.712, 7.412, 20.467], [2.717, 5.518, 23.203], [1.273, 5.518, 24.727], [9.385, 0.27, 22.718], [2.977, 5.506, 21.094], [4.131, 7.263, 22.719], [6.526, 2.012, 24.729], [3.926, 0.353, 20.538], [5.313, 2.078, 20.447], [0.149, 1.802, 20.279], [9.482, 0.145, 20.65], [8.105, 1.861, 21.036], [3.024, 3.82, 19.143], [1.922, 2.322, 17.016], [3.452, 6.743, 18.946], [0.128, 7.265, 24.3], [8.397, 8.96, 21.152], [1.6, 7.266, 22.908], [4.084, 9.014, 24.675], [7.967, 9.015, 23.195], [6.961, 5.843, 19.155], [4.48, 1.082, 16.622], [6.851, 7.265, 22.908], [1.275, 9.013, 24.725], [1.699, 5.571, 19.304], [9.332, 9.016, 24.67], [4.082, 5.518, 24.68], [6.81, 2.0, 17.331], [7.278, 3.713, 15.147], [1.764, 6.218, 11.787], [2.931, 1.241, 15.925], [5.38, 4.534, 18.601], [1.363, 10.274, 13.121], [6.642, 9.5, 17.006], [7.775, 3.453, 16.835], [6.496, 6.309, 12.819], [2.186, 5.389, 17.2], [4.806, 5.217, 15.522], [2.317, 8.249, 11.712], [6.675, 5.806, 14.872], [0.669, 2.254, 13.292], [3.707, 8.973, 17.616], [0.499, 3.941, 18.746], [9.823, 5.746, 15.537], [0.749, 4.185, 16.224], [7.803, 3.593, 19.028], [0.279, 5.684, 20.756], [5.387, 8.78, 18.055], [10.338, 7.42, 15.191], [2.13, 10.207, 16.072], [0.32, 9.259, 20.157], [5.634, 7.05, 17.307], [9.513, 3.81, 20.462], [8.843, 8.384, 15.654]]}, "structure_after_r2SCAN": {"cell_angstrom": [10.5, 10.5, 30.0], "elements": "O O Si O O O O Si Si O O Si O O O Si O O Si Si Si O O Si O O O Si O O Si Si O O O O O Si Si O O O Si Si O O Si O O Si O O O O O O O O O Si O Si Si O O O O Si Si O O Si Hf O O O Hf Hf O O O Hf O Hf O Hf Hf O O Hf Hf O O O O Hf O O O O Hf Hf O Hf Hf O O O O O O O O O Hf Hf Hf Hf O O O O O Hf O O Hf O O O O Hf O O O Hf Hf O O O Hf O O O O Ho W O O O W O O O O Ho O O O O Ho O O W W O O O Ho O", "tags": "10001011101011000110110111110011001110110101000100010101111001010000100011221212111121222222212221121212211211221112122212211111111212221122122111111111111111111111111111", "positions_angstrom": [[9.805, 3.259, 9.763], [0.514, 7.755, 8.066], [7.578, 5.099, 6.104], [5.448, 2.96, 7.458], [7.62, 2.07, 12.477], [6.96, 9.418, 5.887], [8.328, 5.929, 20.39], [9.599, 4.637, 10.654], [2.532, 0.627, 9.369], [1.35, 4.02, 5.52], [4.024, 10.008, 12.897], [0.034, 3.964, 6.504], [1.312, 1.648, 9.137], [5.302, 8.299, 11.38], [3.249, 5.728, 5.75], [6.077, 6.374, 8.358], [7.47, 6.648, 5.53], [9.728, 5.976, 9.712], [10.317, 1.751, 9.712], [3.808, 7.034, 6.514], [7.075, 3.154, 11.393], [8.067, 4.407, 11.233], [5.039, 7.69, 5.685], [0.184, 0.856, 12.712], [2.846, 3.609, 11.76], [9.255, 0.265, 13.251], [6.86, 2.35, 9.989], [5.619, 6.731, 11.428], [6.71, 7.757, 7.791], [0.316, 5.029, 7.696], [6.728, 0.733, 9.807], [5.36, 9.785, 11.989], [4.504, 6.445, 7.888], [2.979, 3.756, 7.591], [10.387, 1.084, 11.169], [5.421, 0.26, 10.684], [0.182, 4.747, 11.817], [4.164, 3.02, 8.415], [2.063, 3.222, 13.136], [10.477, 10.127, 17.238], [4.05, 3.232, 5.267], [1.847, 6.106, 9.635], [5.555, 2.891, 5.852], [2.57, 9.734, 12.146], [9.461, 0.794, 8.698], [3.743, 1.508, 8.824], [9.966, 0.881, 7.168], [7.924, 0.09, 10.759], [0.534, 10.145, 6.856], [2.902, 4.169, 6.0], [2.411, 9.718, 8.595], [6.188, 6.279, 9.975], [6.595, 4.036, 5.34], [5.62, 3.622, 11.986], [0.008, 2.388, 6.892], [6.66, 10.083, 12.95], [0.286, 7.398, 13.188], [4.205, 5.798, 11.586], [2.624, 0.309, 10.935], [0.559, 6.25, 8.706], [9.084, 4.483, 5.938], [7.895, 0.476, 12.357], [1.488, 8.949, 7.51], [4.444, 3.924, 9.706], [8.576, 0.774, 6.358], [6.12, 1.372, 5.677], [6.996, 5.216, 7.639], [7.029, 0.372, 6.613], [4.3, 4.182, 11.26], [2.605, 8.134, 6.624], [6.599, 0.377, 8.237], [6.583, 7.89, 6.166], [1.645, 9.258, 17.655], [5.493, 10.442, 18.834], [6.654, 5.74, 24.316], [1.735, 0.492, 22.51], [4.554, 4.121, 20.161], [2.846, 9.239, 22.792], [0.831, 7.541, 18.432], [9.512, 3.99, 22.312], [7.72, 5.509, 16.902], [4.201, 5.551, 17.028], [9.562, 3.072, 16.308], [1.865, 2.479, 18.787], [4.212, 2.242, 24.28], [8.7, 9.342, 17.196], [0.26, 0.488, 23.897], [4.265, 0.493, 22.316], [9.461, 2.242, 24.271], [2.849, 2.242, 22.801], [8.096, 5.739, 22.788], [9.459, 5.744, 24.267], [6.656, 9.235, 24.316], [8.33, 0.353, 18.586], [1.403, 2.24, 24.324], [5.511, 0.486, 23.901], [4.263, 3.989, 22.317], [2.589, 0.53, 18.647], [1.901, 4.548, 14.005], [6.982, 3.987, 22.509], [4.396, 7.34, 20.293], [5.509, 7.487, 23.894], [2.971, 2.32, 20.589], [5.51, 3.988, 23.902], [8.098, 2.239, 22.794], [1.313, 8.086, 15.846], [3.467, 9.189, 20.619], [1.732, 3.99, 22.511], [5.706, 5.777, 20.516], [8.584, 7.745, 18.36], [9.51, 7.488, 22.305], [6.982, 0.488, 22.507], [5.996, 7.957, 19.154], [3.179, 2.215, 13.899], [7.066, 1.89, 18.94], [0.257, 3.99, 23.9], [9.838, 7.656, 20.087], [2.846, 5.741, 22.794], [1.402, 5.742, 24.318], [9.514, 0.493, 22.309], [3.083, 5.718, 20.68], [4.26, 7.487, 22.31], [6.655, 2.236, 24.32], [4.033, 0.553, 20.106], [5.415, 2.264, 20.005], [0.277, 1.991, 19.86], [9.595, 0.357, 20.24], [8.225, 2.08, 20.648], [3.2, 4.084, 18.665], [2.177, 2.56, 16.655], [3.526, 6.981, 18.543], [0.257, 7.489, 23.892], [8.478, 9.18, 20.751], [1.729, 7.49, 22.5], [4.212, 9.238, 24.267], [8.096, 9.238, 22.786], [7.088, 6.087, 18.838], [4.638, 1.123, 16.191], [6.98, 7.489, 22.499], [1.404, 9.236, 24.316], [1.764, 5.817, 18.894], [9.461, 9.24, 24.262], [4.21, 5.742, 24.272], [6.883, 2.242, 16.939], [7.432, 4.019, 14.826], [1.815, 6.194, 11.715], [3.085, 1.399, 15.545], [5.559, 4.731, 18.331], [1.33, 10.285, 13.076], [6.727, 9.656, 16.56], [7.916, 3.668, 16.49], [6.485, 6.463, 12.745], [2.213, 5.612, 16.815], [4.83, 5.125, 15.294], [2.395, 8.225, 11.788], [6.612, 6.045, 14.769], [0.71, 2.301, 13.303], [3.779, 9.157, 17.1], [0.636, 4.127, 18.393], [9.996, 5.907, 15.401], [0.876, 4.296, 15.858], [8.007, 3.72, 18.631], [0.365, 5.899, 20.354], [5.446, 8.942, 17.569], [10.427, 7.545, 14.872], [2.13, 10.46, 15.77], [0.432, 9.44, 19.905], [5.626, 7.204, 16.79], [9.646, 3.993, 20.067], [8.928, 8.495, 15.331]]}, "notes_on_the_results": {"known_limit": "Where our DFT code holds a lanthanide's 4f shell in the core, it uses pslibrary's PAW files with an added f projector. That projector was set by agreement with VASP, so a repeat in VASP isn't wholly independent. "}, "run_times": ["melt and quench of 2 cells with the learned potential PET-MAD, 64 runs (170 atoms): 2,266 to 6,085 s each on 4 vCPUs (AMD EPYC, Intel Xeon).", "r²SCAN relaxation in our DFT code, 127 runs (170 atoms): 151 to 2,371 s each on 16 vCPUs (AMD EPYC, Intel Xeon).", "HSE06 single point in our DFT code, 4 runs (170 atoms): 523 to 592 s each on 16 vCPUs (AMD EPYC)."]}